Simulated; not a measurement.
{"formula": "RbCa2NpO6", "space_group": "R3", "property": "orbital make-up of the electronic states", "method": {"name": "r²SCAN, with Löwdin's projections of the states", "program": "our DFT code", "known_error": "In our tests on 61 crystals, our DFT code and VASP agreed within 0.05 eV on a centre and 1 point on a share nine times in ten, but another choice of orbitals often changes a share by 10 to 60% of itself, and typically moves a centre by 0.1 eV, or by 0.3 for an early metal's d and 0.7 for a metal's p."}, "notes": ["Our DFT code projects the states on free atoms' orbitals, made orthogonal by Löwdin's method, and our own script averages over energy, so counts and shares are approximate.", "A shell's centre is the mean energy of the middle 80% of its filled states, over all its element's atoms, and its marks are the means around their 10% and 90% points. Its count includes its share of the bonds, so a formally empty shell has one too.", "What a shell has below the lowest energy that is counted, as in the 2s bands of N, O and F, is left out, so its count can be short.", "Energies are from the valence-band top, and states are counted down to −12 eV, or −17 for Rb 4p. A shell may have gaps between its marks, so its centre is a mean and needn't be a level. Weight in a distant band can pull a mark far out, and the centre too.", "In reality the 5f states of Np are much changed by spin–orbit coupling and by correlation, which are left out, so their figures are only a rough guide.", "The shares of the highest filled and the lowest empty state are means over any states that are degenerate with them. Those within 0.3 eV can differ, since a flatter band nearby can outweigh that state.", "The rest of the states lies in shells that aren't named, such as most elements' outer s, or in no orbital, as between the atoms. Most metals' empty p shells aren't projected on, so their neighbours' counts and shares take in part of that weight.", "The empty d shell of Ca is projected on for the shares, and not for the counts.", "The d shells of Ca and Np are wide enough to take in part of the neighbours' states, so their weight in the filled states can be too high.", "These states are calculated without spin–orbit coupling, which would split Rb 4p.", "The remaining notes are on the crystal's structure and ground state.", "Where empty 5f levels set the gap, that in r²SCAN can be far narrower than a hybrid functional's, and we haven't tested it against measurement.", "With spin–orbit coupling a gap in r²SCAN is usually too narrow, so it needn't be nearer the real one than the gap without."], "values": {"filled_shells": {"Rb 4p": {"electrons_per_atom": 5.9, "centre_eV": -8.75, "lower_mark_eV": -8.9, "upper_mark_eV": -8.5}, "Np 6d": {"electrons_per_atom": 1.8, "centre_eV": -2.9, "lower_mark_eV": -3.3, "upper_mark_eV": -2.1}, "Np 5f": {"electrons_per_atom": 3.5, "centre_eV": -1.67, "lower_mark_eV": -2.5, "upper_mark_eV": -0.3}, "O 2p": {"electrons_per_atom": 4.8, "centre_eV": -1.59, "lower_mark_eV": -3.0, "upper_mark_eV": -0.2}}, "shares_within_0.3_eV_of_the_valence_band_top_percent": {"O 2p": 81, "Np 5f": 9, "Ca 3d": 3, "the rest": 8}, "shares_within_0.3_eV_of_the_conduction_band_bottom_percent": {"Np 5f": 95, "O 2p": 4}, "shares_of_the_highest_filled_state_percent": {"O 2p": 83, "Np 5f": 8, "the rest": 8}, "shares_of_the_lowest_empty_state_percent": {"Np 5f": 96, "O 2p": 3}}, "structure": {"cell": {"a": 5.948, "c": 16.008}, "sites": [["Rb", "3a", 0, 0, 0], ["Ca", "3a", 0, 0, 0.2146], ["Ca", "3a", 0, 0, 0.7372], ["Np", "3a", 0, 0, 0.5344], ["O", "9b", 0.0051, 0.3001, 0.4705], ["O", "9b", 0.1139, 0.7332, 0.281]], "relaxed_in": "r²SCAN", "starting_structure": "a calculated one from the Alexandria database"}, "ground_state": {"method": "r²SCAN", "program": "our DFT code", "energy_above_hull_meV_per_atom": 92, "magnetic_order": "none"}, "notes_on_the_results": {"notes": ["The highest energy at which Rb 4p holds most of the states is −8.62 eV, and the next band begins 5.20 eV above that."]}, "run_times": {"this_property": ["Our DFT code, r²SCAN single point with density of states, 2 runs (10 atoms, 5×5×5 k-mesh, 12×12×12 k-mesh for the density of states): 47 to 51 s each on 16 vCPUs (Intel Xeon).", "Of these, the runs added for the analysis of the shells (methods run: r²SCAN) used 14 vCPU-minutes.", "Of these, the runs added for the analysis of the band edges (methods run: r²SCAN) used 13 vCPU-minutes.", "A calculation may also rest on runs that weren't added for it."]}}